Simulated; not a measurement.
{"formula": "Sc3Te", "space_group": "Pnma", "property": "electric field gradients and quadrupole couplings", "method": {"name": "r²SCAN", "program": "dft", "known_error": "In our tests on 74 crystals, none a known magnet or with a U, 83 quadrupole couplings lay typically 10% from the measured ones, but small ones can be far off, and in four salts with nearly degenerate d orbitals Fe's Mössbauer splittings were mostly 1.6 to 3 times too large."}, "notes": ["The gradients are for atoms at rest. Vzz is the tensor's principal value of largest size. A coupling is the size of eQVzz/h, for the isotope's tabulated quadrupole moment Q (Stone, IAEA, INDC(NDS)-0833, 2021). A site's number counts its element's sites in the structure's order.", "Spin–orbit coupling is left out, which can move the gradients at and beside Te. In our tests it moved some heavy elements' by next to nothing, and Bi's in Bi₂Se₃ by over half.", "The gradients are those of the magnetic state, whose order, uneven filling of the orbitals or slight distortion can give a site a gradient or an asymmetry that the structure's symmetry forbids. Where it makes a site's atoms differ, the largest is given. An NQR line leaves out the hyperfine field of that order, which would split it."], "caution": "Some of these results are doubtful; see the notes after them.", "values": {"sites": {"Sc1": {"Vzz_1e21_V_per_m2": 2.56, "asymmetry": 0.36, "Vzz_axis": "along c", "isotope": "45Sc", "quadrupole_coupling_size_MHz": 13.6, "highest_NQR_line_MHz": 2.88}, "Sc2": {"Vzz_1e21_V_per_m2": -2.32, "asymmetry": 0.66, "Vzz_axis": "at 72° to its shortest bond (to Te)", "isotope": "45Sc", "quadrupole_coupling_size_MHz": 12.3, "highest_NQR_line_MHz": 2.52}, "Te": {"Vzz_1e21_V_per_m2": -7.53, "asymmetry": 0.13}}}, "structure": {"cell": {"a": 6.826, "b": 9.192, "c": 6.184}, "sites": [["Sc", "4c", 0.0169, 0.25, 0.1553], ["Sc", "8d", 0.1999, 0.0372, 0.6196], ["Te", "4c", 0.3775, 0.25, 0.9012]], "relaxed_in": "r²SCAN", "starting_structure": "a calculated one from the Alexandria database"}, "ground_state": {"method": "r²SCAN", "program": "dft", "energy_above_hull_meV_per_atom": 50, "magnetic_order": "antiferromagnetic"}, "notes_on_the_results": {"notes": ["At Te, a coarser mesh of k-points may change the gradient by up to a quarter, or by 0.04 × 10²¹ V/m² where it is small.", "The remaining notes are on the crystal's structure and ground state.", "Another structure of this formula, one from Alexandria in space group Cmcm, lies 30 meV per atom below the crystal.", "DFT often gives a metal weak moments that the real one lacks, so this one's may not be real."]}, "run_times": {"this_property": ["r²SCAN single point with electric field gradients, 2 runs (16 atoms, spin-polarised): 1.7 min (240 k-points) and 3.7 min (490 k-points) on 16 vCPUs (AMD EPYC)."]}}